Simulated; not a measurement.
{"subject": "4H-SiC with In on 2.08% of the C sites (1.0×10²¹ cm⁻³)", "series": ["Dopants on 2.08% of the C sites of 4H-SiC (1.0×10²¹ cm⁻³)", "In on C in 4H-SiC"], "host": {"name": "4H-SiC", "space_group": "P6_3mc", "conventional_vectors_ang": {"a": [1.539, -2.665, 0.0], "b": [-3.078, 0.0, 0.0], "c": [0.0, 0.0, -10.077]}, "about": "Its lattice was relaxed beforehand in our DFT code, with r²SCAN.", "conduction_edge_at": "M", "valence_edge_at": "Γ"}, "cell": {"about": "One neutral dopant in a periodic cell with the undoped lattice, so the dopants form an ordered array, all of them substitutional, with no pairs, clusters or compensating defects. It doesn't show whether so much can be dissolved, or how much of it would be active in a real sample. In particular, one neutral dopant can't form a negative DX centre by taking another's electron.", "formula": "Si48C47In", "nearest_dopants_apart_ang": 10.1, "vectors_ang": [[0.0, 0.0, -10.077], [-9.233, -5.331, 0.0], [-9.233, 5.331, 0.0]]}, "structure": {"method": "r²SCAN in VASP 6.6.1 (our patched build), on a k-mesh of 3×3×3, through Γ, with our own optimiser. PBEsol first relaxed 12 starts with no symmetry in a cell of 72 atoms: the dopant on each of the 2 distinct sites, and on the best one or two, with its neighbours moved out or in, with a bond broken in either of two ways, and shaken. r²SCAN then relaxed the lowest few there, each with the symmetry that it nearly had, and the best once more with no symmetry and a bond stretched. The lowest, and up to three others that might be lower at this concentration, were then relaxed in this cell. A form with less symmetry is taken only if it's lower by about 0.03 eV. In r²SCAN, a dopant whose valence differs from the replaced atom's began with a moment, and unless one is given lost it, or was lower without it. A hybrid's own relaxation, which wasn't run, might trap a carrier that this leaves free.", "site": "C 2b, beside 4 Si (hexagonal)", "point_group": "3m", "keeps_the_site's_symmetry": true, "dopant's_move_ang": 0.03, "bonds_ang": ["Si 2.276", "Si 2.291", "Si 2.291", "Si 2.291"], "moment_bohr_magnetons": 1.0, "the_replaced_atom's_bonds_ang": ["Si 1.883", "Si 1.883", "Si 1.883", "Si 1.895"], "atoms_near_the_dopant_ang": ["In 0.000 0.000 0.000", "Si 0.000 0.000 -2.276", "Si 1.856 1.072 0.809", "Si -1.857 1.072 0.809", "Si 0.000 -2.144 0.809", "C -3.170 0.006 0.027", "C 1.580 -2.748 0.027", "C -1.580 -2.748 0.027", "C 1.590 2.742 0.027", "C -1.590 2.742 0.027", "C 3.170 0.006 0.027", "C 1.601 0.924 -2.599", "C -1.601 0.924 -2.599", "C 0.000 -1.848 -2.599", "C 1.595 0.921 2.644", "C -1.595 0.921 2.644", "C 0.000 -1.842 2.644", "Si 3.072 -1.774 0.655", "Si -3.072 -1.774 0.655", "Si 0.000 3.547 0.655", "Si -3.084 0.014 -1.876", "Si 1.530 -2.678 -1.876", "Si -1.530 -2.678 -1.876", "Si 1.554 2.664 -1.876", "Si -1.554 2.664 -1.876", "Si 3.084 0.014 -1.876", "Si 1.548 -0.894 3.182", "Si -1.548 -0.894 3.182", "Si 0.000 1.787 3.182"], "other_forms": [{"energy_over_it_eV": 0.11, "site": "C 2a, beside 4 Si (quasi-cubic)", "point_group": "3m", "keeps_the_site's_symmetry": true, "dopant's_move_ang": 0.03, "bonds_ang": ["Si 2.276", "Si 2.285", "Si 2.285", "Si 2.285"], "moment_bohr_magnetons": 1.0}], "notes": ["Another site or form lies close, and the other methods might prefer it."]}, "lattice_strain": {"method": "r²SCAN in VASP 6.6.1 (our patched build): the doped cell's stress, less the undoped cell's and corrected for the plane waves' cutoff and the forces left on its atoms, over the host's stiffness. This is the strain that would free the cell, to first order, averaged over the dopant's orientations. It includes the free carriers' own effect. The bands below are at the undoped lattice, and the gap's further change is the undoped host's under this strain, in r²SCAN.", "known_error": "Against measured lattices, for 17 dopants in Si, Ge, diamond, GaAs, GaSb and two oxides, the median error in the strain over the dopants' density was 0.25 Å³, or 9%, with every sign right, which passed our check. In those oxides, Nb's in SrTiO₃ was 1% too large, and Sn's in In₂O₃ 37% too small. It has no layered host.", "mean_linear_strain_percent": 0.765, "by_axis_percent": {"across c": 0.695, "along c": 0.905}, "linear_strain_over_the_dopants'_density_ang3": 7.59, "gap's_further_change_eV": -0.024}, "bands": {"method": "Each method is a self-consistent run in VASP 6.6.1 (our patched build) on the structure above, with a Gaussian smearing of 0.08 eV and no spin–orbit coupling. Our own script unfolds its orbitals by projecting them on the host's Bloch states. A doped cell's band edge is where most of the weight of the host's edge state has gone, so the dopant's own states may lie in the gap beyond it. Where the dopant splits degenerate states, an edge or valley is the mean of those that fold onto one k-point of the cell. Changes are from the same cell with no dopant, and an edge's own shift is against the mean potential at the cores of the host's atoms beyond the dopant's neighbours. A share on an atom is that of the weight within all the atoms' spheres. Carriers count as free where over half of their orbital (or 35%, if that gives a whole number of them) lies on the host's few states nearest the edge, or nearly all on its nearest dozen, and the edge itself holds some. Two filled orbitals that share one such state evenly count as one. The plane waves reach 430 eV, with the PAW files C_GW, In_d_GW and Si_GW. The array folds host states near the valence edge onto each other, and the dopant's self-consistent potential mixes them. The scattering potential is the root-mean-square matrix element between those that first become nearly level, about 0.26 eV from the edge and 0.68 Å⁻¹ apart, times the cell's volume. Where a second band is nearly level at the same wavevector, the mean includes the element with it too, which may be zero by symmetry. In the Born approximation the rate of scattering between them goes as its square. It isn't a mobility, and says nothing of scattering between other states. It's left out where the dopant mixes them strongly with further levels. Levels are from the doped cell's valence edge, and their ranges are over the k-points that were run. The dopant's own are the states with over a quarter of their weight on it, within the energies that were looked at.", "known_error": "Which of a dopant's carriers are bound, and its own levels, weren't checked against measurements, and one dopant in a cell can't be a mixture of charge states. Mo on 6.25% of In₂O₃'s In sites has no free electrons here in HSE06, though measured Mo-doped films have 2 to 5×10²⁰ cm⁻³. In our tests on F in ZnO and Al in Si, a cutoff of 620 eV with finer grids moved the meta-GGAs' change of gap, Fermi level and mass by at most 1%. For Al in 54 atoms of Si, a finer k-mesh moved HSE06's by 3%, 1% and under 1%. The array's shape matters. For 147 dopants in two shapes of cell, scaled to one concentration, r²SCAN's change of gap differed by a median of 0.012 eV (28% of it), and for one in ten by over 0.04 eV, or more than its own size.", "HSE06, a screened hybrid": {"k_mesh": "2×2×2, shifted off Γ", "spin": "It was started with a moment, and the array's moments are all parallel. An edge's level is the two spins' mean.", "outcome": "It gives no free carriers to the host's bands. The Fermi level lies in a partly filled band of the dopant's own making.", "moment_bohr_magnetons": {"cell": 1.0, "in_the_dopant's_sphere": 0.24, "in_its_neighbours'": 0.19}, "undoped_gap_eV": 3.136, "gap_change_eV": 0.192, "conduction_edge": {"shift_eV": 0.012, "weight_kept_percent": 93, "on_the_dopant_percent": 3.5, "split_in_the_minority_spin_between": [{"shift_eV": -0.159, "weight_percent": 23}, {"shift_eV": 0.077, "weight_percent": 70}], "minority_spin_over_majority_eV": 0.013}, "valence_edge": {"shift_eV": -0.18, "weight_kept_percent": 78, "on_the_dopant_percent": 1.3, "split_in_the_majority_spin_between": [{"shift_eV": -0.192, "weight_percent": 78}, {"shift_eV": 1.296, "weight_percent": 15}], "minority_spin_over_majority_eV": 0.023}, "valence_band_at_the_level_that_one_hole_for_each_dopant_would_reach": {"slope_over_the_undoped_band's": 0.82, "at_each_pair_of_k_points": [0.89, 0.77], "with_only_the_seven_nearest_put_down_to_the_array": 0.82, "with_the_array's_own_slowing": 0.7, "weight_kept_percent": 78, "on_the_dopant_percent": 0.7, "mostly_in_its_shell": "p", "on_the_replaced_atom_when_undoped_percent": 1.6}, "scattering_potential_for_holes_eV_ang3": 45.0, "impurity_bands_in_the_gap": [{"spin": "majority", "mean_eV": 1.36, "range_eV": [1.23, 1.48], "filled_percent": 100, "on_the_dopant_percent": 31, "on_its_neighbours_percent": 25, "can_hold_electrons": 3}, {"spin": "minority", "mean_eV": 1.4, "range_eV": [1.34, 1.41], "filled_percent": 100, "on_the_dopant_percent": 31, "on_its_neighbours_percent": 26, "can_hold_electrons": 1}, {"spin": "minority", "mean_eV": 2.02, "range_eV": [1.92, 2.11], "filled_percent": 50, "on_the_dopant_percent": 31, "on_its_neighbours_percent": 26, "can_hold_electrons": 2}], "dopant's_own_levels": [{"shell": "p", "lies": "in the gap", "spin": "majority", "mean_eV": 1.36, "range_eV": [1.25, 1.47], "filled_percent": 100, "on_the_dopant_percent": 31}, {"shell": "p", "lies": "in the gap", "spin": "minority", "mean_eV": 1.4, "range_eV": [1.36, 1.41], "filled_percent": 100, "on_the_dopant_percent": 31}, {"shell": "p", "lies": "in the gap", "spin": "minority", "mean_eV": 2.02, "range_eV": [1.92, 2.1], "filled_percent": 50, "on_the_dopant_percent": 31}], "energies_looked_at_eV": [-1.1, 6.8]}, "r²SCAN, a meta-GGA": {"k_mesh": "5×5×5, through Γ", "spin": "It was started with a moment, and the array's moments are all parallel. An edge's level is the two spins' mean.", "outcome": "It gives no free carriers to the host's bands. The Fermi level lies in a partly filled band of the dopant's own making.", "moment_bohr_magnetons": {"cell": 1.0, "in_the_dopant's_sphere": 0.22, "in_its_neighbours'": 0.18}, "undoped_gap_eV": 2.605, "gap_change_eV": 0.194, "conduction_edge": {"shift_eV": 0.018, "weight_kept_percent": 92, "on_the_dopant_percent": 3.8, "split_in_the_minority_spin_between": [{"shift_eV": -0.147, "weight_percent": 23}, {"shift_eV": 0.082, "weight_percent": 69}], "minority_spin_over_majority_eV": 0.015}, "valence_edge": {"shift_eV": -0.176, "weight_kept_percent": 78, "on_the_dopant_percent": 1.5, "split_in_the_majority_spin_between": [{"shift_eV": -0.185, "weight_percent": 78}, {"shift_eV": 1.235, "weight_percent": 15}], "minority_spin_over_majority_eV": 0.019}, "valence_band_at_the_level_that_one_hole_for_each_dopant_would_reach": {"slope_over_the_undoped_band's": 0.82, "at_each_pair_of_k_points": [0.89, 0.76], "with_only_the_seven_nearest_put_down_to_the_array": 0.81, "with_the_array's_own_slowing": 0.69, "weight_kept_percent": 77, "on_the_dopant_percent": 0.8, "mostly_in_its_shell": "p", "on_the_replaced_atom_when_undoped_percent": 1.6}, "scattering_potential_for_holes_eV_ang3": 45.0, "impurity_bands_in_the_gap": [{"spin": "majority", "mean_eV": 1.28, "range_eV": [1.15, 1.41], "filled_percent": 100, "on_the_dopant_percent": 31, "on_its_neighbours_percent": 25, "can_hold_electrons": 3}, {"spin": "minority", "mean_eV": 1.29, "range_eV": [1.23, 1.32], "filled_percent": 100, "on_the_dopant_percent": 30, "on_its_neighbours_percent": 26, "can_hold_electrons": 1}, {"spin": "minority", "mean_eV": 1.71, "range_eV": [1.6, 1.79], "filled_percent": 50, "on_the_dopant_percent": 32, "on_its_neighbours_percent": 25, "can_hold_electrons": 2}], "dopant's_own_levels": [{"shell": "p", "lies": "in the gap", "spin": "majority", "mean_eV": 1.28, "range_eV": [1.15, 1.41], "filled_percent": 100, "on_the_dopant_percent": 31}, {"shell": "p", "lies": "in the gap", "spin": "minority", "mean_eV": 1.29, "range_eV": [1.23, 1.32], "filled_percent": 100, "on_the_dopant_percent": 30}, {"shell": "p", "lies": "in the gap", "spin": "minority", "mean_eV": 1.71, "range_eV": [1.6, 1.79], "filled_percent": 50, "on_the_dopant_percent": 32}], "energies_looked_at_eV": [-1.2, 6.3]}, "TASK, a meta-GGA made for band gaps": {"k_mesh": "5×5×5, through Γ", "spin": "It was started with a moment, and the array's moments are all parallel. An edge's level is the two spins' mean.", "outcome": "It gives no free carriers to the host's bands. The Fermi level lies in a partly filled band of the dopant's own making.", "moment_bohr_magnetons": {"cell": 1.0, "in_the_dopant's_sphere": 0.27, "in_its_neighbours'": 0.19}, "undoped_gap_eV": 2.954, "gap_change_eV": 0.189, "conduction_edge": {"shift_eV": 0.009, "weight_kept_percent": 92, "on_the_dopant_percent": 3.7, "split_in_the_minority_spin_between": [{"shift_eV": -0.198, "weight_percent": 23}, {"shift_eV": 0.093, "weight_percent": 68}], "minority_spin_over_majority_eV": 0.019}, "valence_edge": {"shift_eV": -0.18, "weight_kept_percent": 78, "on_the_dopant_percent": 1.4, "split_in_the_majority_spin_between": [{"shift_eV": -0.19, "weight_percent": 78}, {"shift_eV": 1.363, "weight_percent": 15}], "minority_spin_over_majority_eV": 0.021}, "valence_band_at_the_level_that_one_hole_for_each_dopant_would_reach": {"slope_over_the_undoped_band's": 0.82, "at_each_pair_of_k_points": [0.89, 0.76], "with_only_the_seven_nearest_put_down_to_the_array": 0.81, "with_the_array's_own_slowing": 0.69, "weight_kept_percent": 78, "on_the_dopant_percent": 0.7, "mostly_in_its_shell": "p", "on_the_replaced_atom_when_undoped_percent": 1.6}, "scattering_potential_for_holes_eV_ang3": 47.0, "impurity_bands_in_the_gap": [{"spin": "majority", "mean_eV": 1.41, "range_eV": [1.25, 1.54], "filled_percent": 100, "on_the_dopant_percent": 32, "on_its_neighbours_percent": 24, "can_hold_electrons": 3}, {"spin": "minority", "mean_eV": 1.41, "range_eV": [1.36, 1.44], "filled_percent": 100, "on_the_dopant_percent": 31, "on_its_neighbours_percent": 26, "can_hold_electrons": 1}, {"spin": "minority", "mean_eV": 1.88, "range_eV": [1.77, 1.96], "filled_percent": 50, "on_the_dopant_percent": 32, "on_its_neighbours_percent": 25, "can_hold_electrons": 2}], "dopant's_own_levels": [{"shell": "p", "lies": "in the gap", "spin": "majority", "mean_eV": 1.41, "range_eV": [1.25, 1.54], "filled_percent": 100, "on_the_dopant_percent": 32}, {"shell": "p", "lies": "in the gap", "spin": "minority", "mean_eV": 1.41, "range_eV": [1.36, 1.44], "filled_percent": 100, "on_the_dopant_percent": 31}, {"shell": "p", "lies": "in the gap", "spin": "minority", "mean_eV": 1.88, "range_eV": [1.77, 1.96], "filled_percent": 50, "on_the_dopant_percent": 32}], "energies_looked_at_eV": [-1.1, 6.6]}, "LAK, a meta-GGA made for gaps and bonding": {"k_mesh": "5×5×5, through Γ", "spin": "It was started with a moment, and the array's moments are all parallel. An edge's level is the two spins' mean.", "outcome": "It gives no free carriers to the host's bands. The Fermi level lies in a partly filled band of the dopant's own making.", "moment_bohr_magnetons": {"cell": 1.0, "in_the_dopant's_sphere": 0.3, "in_its_neighbours'": 0.18}, "undoped_gap_eV": 3.008, "gap_change_eV": 0.163, "conduction_edge": {"shift_eV": -0.009, "weight_kept_percent": 92, "on_the_dopant_percent": 3.6, "split_in_the_minority_spin_between": [{"shift_eV": -0.244, "weight_percent": 22}, {"shift_eV": 0.074, "weight_percent": 70}], "minority_spin_over_majority_eV": 0.016}, "valence_edge": {"shift_eV": -0.172, "weight_kept_percent": 78, "on_the_dopant_percent": 1.4, "split_in_the_majority_spin_between": [{"shift_eV": -0.183, "weight_percent": 78}, {"shift_eV": 1.298, "weight_percent": 15}], "minority_spin_over_majority_eV": 0.022}, "valence_band_at_the_level_that_one_hole_for_each_dopant_would_reach": {"slope_over_the_undoped_band's": 0.82, "at_each_pair_of_k_points": [0.89, 0.77], "with_only_the_seven_nearest_put_down_to_the_array": 0.81, "with_the_array's_own_slowing": 0.7, "weight_kept_percent": 78, "on_the_dopant_percent": 0.7, "mostly_in_its_shell": "p", "on_the_replaced_atom_when_undoped_percent": 1.6}, "scattering_potential_for_holes_eV_ang3": 43.0, "impurity_bands_in_the_gap": [{"spin": "majority", "mean_eV": 1.36, "range_eV": [1.26, 1.47], "filled_percent": 100, "on_the_dopant_percent": 32, "on_its_neighbours_percent": 25, "can_hold_electrons": 3}, {"spin": "minority", "mean_eV": 1.41, "range_eV": [1.36, 1.43], "filled_percent": 100, "on_the_dopant_percent": 31, "on_its_neighbours_percent": 27, "can_hold_electrons": 1}, {"spin": "minority", "mean_eV": 1.88, "range_eV": [1.78, 1.95], "filled_percent": 50, "on_the_dopant_percent": 32, "on_its_neighbours_percent": 27, "can_hold_electrons": 2}], "dopant's_own_levels": [{"shell": "p", "lies": "in the gap", "spin": "majority", "mean_eV": 1.36, "range_eV": [1.26, 1.47], "filled_percent": 100, "on_the_dopant_percent": 32}, {"shell": "p", "lies": "in the gap", "spin": "minority", "mean_eV": 1.41, "range_eV": [1.36, 1.43], "filled_percent": 100, "on_the_dopant_percent": 31}, {"shell": "p", "lies": "in the gap", "spin": "minority", "mean_eV": 1.88, "range_eV": [1.78, 1.95], "filled_percent": 50, "on_the_dopant_percent": 32}], "energies_looked_at_eV": [-1.2, 6.7]}, "agreement": "The methods agree on the number of free carriers. At the undoped lattice the gap widens in HSE06, r²SCAN, TASK and LAK."}, "run_times": ["PBEsol relaxation of a doped cell in VASP, 12 runs (72 atoms): 148 to 619 s each on 8 vCPUs (AMD EPYC, Intel Xeon).", "r²SCAN relaxation of a doped cell in VASP, 5 runs (72 to 96 atoms): 728 to 2,439 s each on 32 vCPUs (AMD EPYC, Intel Xeon).", "r²SCAN stress of the doped cell in VASP (96 atoms): 2,348 s on 32 vCPUs (AMD EPYC).", "r²SCAN stress of the undoped cell in VASP (96 atoms): 1,044 s on 32 vCPUs (AMD EPYC).", "r²SCAN bands of the doped cell in VASP (96 atoms): 1,841 s on 32 vCPUs (AMD EPYC).", "r²SCAN bands of the undoped cell in VASP (96 atoms): 887 s on 32 vCPUs (AMD EPYC).", "TASK bands of the doped cell in VASP (96 atoms): 1,977 s on 32 vCPUs (AMD EPYC).", "TASK bands of the undoped cell in VASP (96 atoms): 1,209 s on 32 vCPUs (Intel Xeon).", "LAK bands of the doped cell in VASP (96 atoms): 1,723 s on 32 vCPUs (AMD EPYC).", "LAK bands of the undoped cell in VASP (96 atoms): 671 s on 32 vCPUs (AMD EPYC).", "HSE06 bands of the doped cell in VASP (96 atoms): 8,843 s on 32 vCPUs (AMD EPYC).", "HSE06 bands of the undoped cell in VASP (96 atoms): 3,278 s on 32 vCPUs (AMD EPYC)."]}